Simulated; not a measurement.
{"formula": "Ca5Al2Sb6", "space_group": "Pbam", "property": "point defect", "of": {"defect": "interstitial H"}, "method": {"name": "HSE06 supercell at one k-point, with the atoms held where r²SCAN+rVV10 left them after a search in PBEsol, and corrected for its size", "program": "VASP 6.6.1, with our DFT code for the band gap and the permittivities, and pydefect 0.10.1 for the correction", "known_error": "Hydrogen's levels were 0.09 eV from measured ones on average in eight semiconductors."}, "notes": ["Charges from +1 to −1 were calculated, in a supercell of 78 atoms whose images lie 12.0 Å apart. There, at one mean-value k-point, away from Γ, VASP relaxed twelve defect structures with PBEsol, and then, with r²SCAN+rVV10, the best at each charge that the defect held. A relaxation stops, often at its first step in the second functional, once it is predicted to gain under 4 meV more in the first or 8 meV in the second, and that gain is counted. One that runs out of steps may have up to 50 meV left. The size correction (after Kumagai and Oba) uses a static permittivity of 15.3 to 18.9 by axis, from our DFT code's perturbation theory with r²SCAN. That functional gives this crystal a direct gap of only 0.39 eV, so the permittivity is a rough one, from a coarse k-mesh that avoids the points of high symmetry.", "Only its likeliest places were calculated, so a lower one may have been missed. Only the nearest neighbours are listed, so longer bonds may be left out."], "caution": "The crystal's structure or ground state is in some doubt; see the notes after the results.", "structure": {"cell": {"a": 12.033, "b": 14.018, "c": 4.456}, "sites": [["Ca", "2a", 0, 0, 0], ["Ca", "4g", 0.0922, 0.2477, 0], ["Ca", "4g", 0.1742, 0.513, 0], ["Al", "4h", 0.169, 0.7117, 0.5], ["Sb", "4g", 0.1612, 0.8212, 0], ["Sb", "4h", 0.0241, 0.4002, 0.5], ["Sb", "4h", 0.1562, 0.0939, 0.5]], "relaxed_in": "r²SCAN+rVV10", "starting_structure": "a calculated one from the Materials Project"}, "values": {"host_band_gap_eV": 0.63, "stable_charges": [1, -1], "transition_levels": [{"charges": "+1/-1", "above_valence_band_eV": 0.17, "below_conduction_band_eV": 0.46}]}, "ground_state": {"method": "r²SCAN+rVV10", "program": "our DFT code", "energy_above_hull_meV_per_atom": 0, "magnetic_order": "none"}, "notes_on_the_results": {"notes": ["VASP then ran HSE06 on three of the defect's structures and on the perfect cell, with the atoms held. Those are the states that were stable in r²SCAN or might become so, and the hybrid hasn't tested any other charge. The valence-band top is the perfect cell's highest level, moved by r²SCAN's step from its k-point to the true top, and the gap of 0.6 eV is HSE06's by our DFT code. These values leave out spin–orbit coupling, which narrows the ground state's gap by 0.06 eV.", "As the Fermi level rises through the gap, the defect's charge goes from +1 to −1. (+1/−1) lies 0.17 eV above the valence-band top and 0.46 eV below the conduction-band bottom. It takes more than one electron at once (negative U), and there the charge 0 lies 0.15 eV higher by a hydrogen-like estimate.", "Counting from the valence-band top, the study from r²SCAN+rVV10's energies, in the same gap, has (+1/−1) at 0.08 eV.", "At a charge of +1, it has 1 Sb at 1.78 Å. At a charge of −1, it has 1 Al at 1.87 Å and 1 Sb at 2.20 Å.", "The remaining notes are on the crystal's structure and ground state.", "The ground state's band edges weren't searched for again with spin–orbit coupling, so its gap with that may be too wide.", "In r²SCAN+rVV10, a gap as narrow as this crystal's is often half the real one, or less."]}, "run_times": {"this_property": ["Our DFT code, r²SCAN single point, 2 runs (26 atoms): 22 s (12 k-points) and 56 s (81 k-points) on 4 vCPUs (Intel Xeon).", "Our DFT code, r²SCAN single point with band energies (26 atoms, 40 k-points, bands at 71 k-points): 4 s on one H100 GPU.", "Our DFT code, r²SCAN single point with band energies, 2 runs (26 atoms, 40 k-points): 28 s (bands at 12 k-points) and 73 s (bands at 7 k-points) on 4 vCPUs.", "Our DFT code, HSE06 single point with band energies (26 atoms, 12 k-points, bands at 2 k-points): 4.8 min on 32 vCPUs (Intel Xeon).", "Our DFT code, r²SCAN single point with band energies (26 atoms, 32 k-points, bands at 4 k-points): 11 s on 16 vCPUs (Intel Xeon).", "Our DFT code, r²SCAN DFPT permittivity and Born charges with their ground state (26 atoms, 12 k-points): 5.2 min on 16 vCPUs (AMD EPYC).", "Our DFT code, r²SCAN DFPT Γ-point phonons with their ground state (26 atoms, 12 k-points): 36 min on 16 vCPUs (Intel Xeon).", "pydefect, finite-size charge corrections, 14 runs: 2 to 3 s each on 4 vCPUs, summing to 31 s.", "Its runs, timed or not, include those on the perfect crystal, and the semilocal search for the defect's structures."]}}